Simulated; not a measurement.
{"formula": "AgInS2", "space_group": "I-42d", "property": "the gap in a hybrid made for molecules, with unscreened exchange at long range", "method": {"name": "a long-range corrected hybrid, starting from the crystal as relaxed in r²SCAN", "program": "dft", "settings": {"hybrid": "CAM-B3LYP"}, "run_in": "CAM-B3LYP", "as_run": ["The DFT code calculated the crystal as relaxed in r²SCAN, with no atom moved, in CAM-B3LYP, which has 19% exact exchange at short range and 65% at long range, with parameters fitted to molecules."], "in_general": "CAM-B3LYP (Yanai et al., 2004) and LC-ωPBE (Vydrov and Scuseria, 2006) lack a crystal's screening. Spin–orbit coupling and zero-point motion are left out. Allowing for those, in our tests CAM-B3LYP's gaps were 1 to 3 eV too wide in semiconductors and main-group oxides, and LC-ωPBE's 4 to 5, reaching 5 and 7 with partly filled d shells. CAM-B3LYP was within about 1 eV in alkali halides and alkaline-earth fluorides. The DFT code gives the levels and the moments. Our own scripts find the band edges, taking levels between the k-mesh's points from a like hybrid of shorter range."}, "notes": ["The DFT code calculated the crystal as relaxed in r²SCAN, with no atom moved, in CAM-B3LYP, which has 19% exact exchange at short range and 65% at long range, with parameters fitted to molecules."], "values": {"band_gap_by_CAM-B3LYP_in_eV": 4.06}, "structure": {"cell": {"a": 5.897, "c": 11.328}, "sites": [["Ag", "4a", 0, 0, 0], ["In", "4b", 0, 0, 0.5], ["S", "8d", 0.2618, 0.25, 0.125]], "relaxed_in": "r²SCAN", "starting_structure": "a measured one from the Crystallography Open Database"}, "notes_on_the_results": {"notes": ["Band gap (CAM-B3LYP): 4.06 eV, direct, at Γ. r²SCAN's own gap is 0.82 eV, and direct."]}, "run_times": {"this_calculation": ["CAM-B3LYP single point (8 atoms, 75 k-points): 22 s on 16 vCPUs (AMD EPYC).", "The DFT code, double-range-separated hybrid single point with band energies (8 atoms, 75 k-points, bands at 2 k-points): 59 s on 16 vCPUs (AMD EPYC).", "Together these used 22 vCPU-minutes."]}}